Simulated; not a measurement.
{"material": "Zr₂Ni on β-Ga₂O₃(001)", "family": "contacts to zinc oxide and gallium oxide", "design": {"semiconductor": "beta-Ga2O3", "face": "(001)", "contact": "Zr2Ni"}, "name": "Zr₂Ni on β-Ga₂O₃(001)", "semiconductor": "beta-Ga2O3", "semiconductor_face": "(001)", "contact": "Zr2Ni", "contact_structure": "relaxed from COD 1539772", "contact_space_group": "I4/mcm", "spin": "none, so any magnetic order is left out", "terminating_element": null, "segregated_element": null, "method": "Periodic cells of alternating semiconductor and contact, each with two interfaces and its own orientation of the contact, which takes the strain. The learned potential PET-MAD chose each cell's endings and arrangement. The DFT code then relaxed all but the semiconductor's middle in r²SCAN (PAW, 480 eV). A barrier joins r²SCAN's Fermi level to the bulk's HSE06 band edges through the electrostatic potential in that middle. It and the interface energy are means of the cell's two interfaces. The interface energy is against the bulk semiconductor and the strained contact, whose strain energy is the learned potential's, at the chemical potentials given, which are in the middle of any range that is left free, and against the pure element for any added atoms. That with no reservoir has each cell at the potentials that favour it least, of those that the two crystals allow. A relaxation has settled once its forces are under 0.12 eV/Å and the next step promises under 0.03 eV, or once they are under 0.35 eV/Å and two steps have gained under 0.03 eV.", "check_against_measurements": {"summary": "This method failed its comparison with measurements on such contacts. Against published electron barriers of 28 contacts on ZnO and β-Ga₂O₃, it was 0.57 eV off (root mean square), and 0.28 eV too low on average. The difference between two contacts was 0.75 eV off, which is worse than the 0.25 eV of predicting none, as it makes barriers vary with the metal far more than measured ones do. Compounds and interface energies are unchecked. That comparison came before the search was made to favour stoichiometric faces, and a rerun of most of its cases was still worse than predicting none. The calculated gaps of ZnO and β-Ga₂O₃ are only 2.50 and 4.19 eV, against a measured 3.35 (as quoted in Allen's thesis, University of Canterbury, 2008) and 4.88 (as quoted by Mock et al., Physical Review B 96, 245205, 2017), so hole barriers are probably too low. So these values are this method's, and aren't known to be a real contact's.", "properties": {}}, "notes": ["every interface is clean and at 0 K; the search lets the outer 3 to 4 Å of each crystal mix, which for a reactive metal can take up most or all of the contact, as that may be only 11 Å thick", "the search is short and can miss the lowest arrangement, and the barriers have no image lowering or band bending", "the k-mesh is shifted to leave out the zone's centre, so states at a band's very edge aren't sampled; a negative barrier means that the Fermi level lies in the band, and its size is rough", "in choosing the cells, any more or less O than a stoichiometric face has was priced at whichever end of the semiconductor's range of chemical potentials favours it least"], "caution": "Some of these results are doubtful; see the notes after them.", "electron_barrier_eV": -0.12, "hole_barrier_eV": 4.3, "hse06_band_gap_eV": 4.19, "interface_energy_J_per_m2": -3.31, "interface_energy_with_no_reservoir_J_per_m2": -1.44, "values_are": "means over the cells", "cells_without_a_result": 0, "barrier_standard_error_eV": 0.16, "barrier_standard_error_is": "from the difference between a cell's two interfaces", "chemical_potentials_against_the_elements_eV": {"Ga": -2.61, "O": -1.74, "Zr": -0.23, "Ni": -0.47}, "cells": [{"contact_face": "(101)", "contact_strains_percent": [-2.2, -5.8], "area_angstrom2": 74.5, "formula": "Ga64Ni18O106Zr39", "electron_barrier_eV": -0.18, "hole_barrier_eV": 4.36, "interface_energy_J_per_m2": -3.44, "k_mesh": [4, 2, 1], "largest_force_eV_per_angstrom": 0.082, "relaxation_settled": true, "thickest_mixed_layer_angstrom": 2.7, "contact_atoms": 57, "contact_atoms_over_3.6_angstrom_from_the_semiconductors": 24, "structure_from_the_learned_potential": {"lattice_angstrom": [[-1.519, 6.128, 0.0], [-12.153, 0.0, 0.0], [5.636, -0.163, 38.693]], "species": ["Ni", "Ni", "Ni", "Zr", "Zr", "Zr", "Zr", "Zr", "Zr", "Ni", "Ni", "Ni", "O", "Zr", "O", "Zr", "Zr", "O", "Zr", "Zr", "Zr", "Zr", "O", "O", "O", "O", "O", "Ga", "Ga", "O", "Ga", "Ga", "O", "O", "O", "Ga", "Ga", "Ga", "Ga", "O", "O", "O", "O", "O", "O", "O", "O", "Ga", "Ga", "Ga", "Ga", "O", "O", "O", "O", "Ga", "Ga", "Ga", "Ga", "O", "O", "O", "O", "O", "O", "O", "O", "Ga", "Ga", "Ga", "Ga", "O", "O", "O", "O", "Ga", "Ga", "Ga", "Ga", "O", "O", "O", "O", "O", "O", "O", "O", "Ga", "Ga", "Ga", "Ga", "O", "O", "O", "O", "Ga", "Ga", "Ga", "Ga", "O", "O", "O", "O", "O", "O", "O", "O", "Ga", "Ga", "Ga", "Ga", "O", "O", "O", "O", "Ga", "Ga", "Ga", "Ga", "O", "O", "O", "O", "O", "O", "O", "O", "Ga", "Ga", "Ga", "Ga", "O", "O", "O", "O", "Ga", "Ga", "Ga", "Ga", "O", "O", "O", "O", "O", "O", "O", "O", "Ga", "Ga", "Ga", "Ga", "O", "O", "O", "O", "Ga", "Ga", "Ga", "Ga", "O", "O", "O", "O", "O", "O", "O", "O", "Ga", "Ga", "Ga", "Ga", "O", "O", "Ga", "Ga", "O", "Ga", "Ga", "O", "O", "O", "Zr", "O", "Zr", "O", "O", "Zr", "O", "Zr", "O", "Zr", "Zr", "O", "Zr", "O", "Zr", "Ni", "Ni", "O", "Ni", "Zr", "Zr", "Zr", "Ni", "Ni", "Ni", "Zr", "Zr", "Zr", "Zr", "Zr", "Zr", "Ni", "Ni", "Ni", "Zr", "Zr", "Zr", "Zr", "Zr", "Zr", "Ni", "Ni", "Ni", "Zr", "Zr", "Zr"], "cartesian_positions_angstrom": [[-9.984, 5.256, -16.209], [-0.824, 1.326, -15.928], [-5.379, 3.347, -15.989], [-7.488, 4.979, -15.856], [-10.38, 0.807, -15.844], [-7.462, 1.793, -15.637], [-11.921, 3.805, -15.471], [-2.87, 2.763, -15.395], [-4.3, 5.659, -15.402], [-4.975, 1.08, -14.83], [-1.562, 5.471, -14.673], [-9.84, 6.006, -14.005], [-11.38, 3.206, -13.491], [-9.238, 3.282, -13.423], [-2.47, 2.504, -13.27], [-0.544, 1.583, -13.235], [-6.005, 3.999, -13.2], [-5.204, 2.015, -13.008], [-2.806, 4.582, -12.669], [-11.66, 5.247, -12.501], [-3.512, 0.819, -12.427], [-6.765, 0.777, -12.355], [-7.607, 2.969, -12.068], [-6.629, 5.682, -11.922], [-1.464, 0.347, -11.785], [-10.564, 0.217, -10.804], [-7.574, 0.201, -10.595], [-1.321, 3.653, -10.502], [-4.385, 3.438, -10.496], [-3.398, 1.648, -10.449], [-10.563, 3.489, -10.406], [-7.555, 3.259, -10.163], [-12.155, 2.343, -10.045], [-5.959, 2.287, -10.006], [-9.125, 2.399, -9.755], [-9.116, 0.488, -9.495], [-11.976, 0.577, -9.478], [-6.177, 0.509, -9.292], [-3.029, 0.472, -9.149], [-7.457, 4.717, -8.982], [-1.488, 4.798, -8.926], [-4.506, 4.723, -8.909], [-10.613, 4.722, -8.826], [-1.44, 0.662, -8.186], [-10.595, 0.656, -8.111], [-4.598, 0.6, -8.082], [-7.604, 0.623, -8.028], [-12.133, 4.852, -7.461], [-2.991, 4.786, -7.494], [-9.177, 4.844, -7.387], [-6.084, 4.777, -7.43], [-3.026, 2.85, -7.376], [-6.088, 2.89, -7.228], [-12.134, 2.943, -7.209], [-9.103, 2.967, -7.092], [-10.622, 1.989, -6.789], [-1.482, 1.998, -6.806], [-4.554, 2.002, -6.782], [-7.611, 1.978, -6.74], [-1.529, 5.131, -6.314], [-10.665, 5.224, -6.257], [-7.593, 5.152, -6.308], [-4.53, 5.114, -6.328], [-10.641, 1.481, -5.051], [-7.586, 1.459, -5.02], [-4.548, 1.491, -5.059], [-1.529, 1.489, -5.076], [-1.519, 4.751, -4.484], [-10.634, 4.751, -4.484], [-7.596, 4.751, -4.484], [-4.557, 4.751, -4.484], [-12.153, 3.757, -4.196], [-9.115, 3.757, -4.196], [-6.076, 3.757, -4.196], [-3.038, 3.757, -4.196], [-12.153, 1.848, -3.866], [-9.115, 1.848, -3.866], [-6.076, 1.848, -3.866], [-3.038, 1.848, -3.866], [-1.519, 6.085, -3.178], [-10.634, 6.085, -3.178], [-7.596, 6.085, -3.178], [-4.557, 6.085, -3.178], [-10.634, 2.013, -2.462], [-7.596, 2.013, -2.462], [-4.557, 2.013, -2.462], [-1.519, 2.013, -2.462], [-10.634, 0.123, -1.775], [-7.596, 0.123, -1.775], [-4.557, 0.123, -1.775], [-1.519, 0.123, -1.775], [-12.153, 4.341, -1.445], [-9.115, 4.341, -1.445], [-6.076, 4.341, -1.445], [-3.038, 4.341, -1.445], [-10.634, 3.348, -1.156], [-7.596, 3.348, -1.156], [-4.557, 3.348, -1.156], [-1.519, 3.348, -1.156], [-12.153, 0.476, -0.616], [-9.115, 0.476, -0.616], [-6.076, 0.476, -0.616], [-3.038, 0.476, -0.616], [-10.634, 2.88, 0.616], [-7.596, 2.88, 0.616], [-4.557, 2.88, 0.616], [-1.519, 2.88, 0.616], [-12.153, 0.008, 1.156], [-9.115, 0.008, 1.156], [-6.076, 0.008, 1.156], [-3.038, 0.008, 1.156], [-12.153, 5.143, 1.445], [-9.115, 5.143, 1.445], [-6.076, 5.143, 1.445], [-3.038, 5.143, 1.445], [-12.153, 3.233, 1.775], [-9.115, 3.233, 1.775], [-6.076, 3.233, 1.775], [-3.038, 3.233, 1.775], [-12.153, 1.343, 2.462], [-9.115, 1.343, 2.462], [-6.076, 1.343, 2.462], [-3.038, 1.343, 2.462], [-10.634, 3.399, 3.178], [-7.596, 3.399, 3.178], [-4.557, 3.399, 3.178], [-1.519, 3.399, 3.178], [-10.634, 1.509, 3.866], [-7.596, 1.509, 3.866], [-4.557, 1.509, 3.866], [-1.519, 1.509, 3.866], [-12.153, 5.727, 4.196], [-9.115, 5.727, 4.196], [-6.076, 5.727, 4.196], [-3.038, 5.727, 4.196], [-10.634, 4.734, 4.484], [-7.596, 4.734, 4.484], [-4.557, 4.734, 4.484], [-1.519, 4.734, 4.484], [-12.157, 1.838, 5.071], [-9.12, 1.875, 5.078], [-6.082, 1.836, 5.024], [-3.033, 1.853, 5.054], [-10.645, 4.383, 6.343], [-7.646, 4.351, 6.287], [-4.493, 4.35, 6.266], [-1.504, 4.415, 6.303], [-12.186, 1.286, 6.789], [-9.091, 1.474, 6.85], [-3.063, 1.352, 6.796], [-6.065, 1.293, 6.748], [-4.551, 0.346, 7.173], [-7.624, 0.488, 7.31], [-1.554, 0.425, 7.347], [-10.607, 0.54, 7.37], [-9.112, 4.724, 7.473], [-12.183, 4.743, 7.473], [-3.057, 4.598, 7.505], [-6.055, 4.576, 7.331], [-3.034, 2.693, 8.076], [-12.172, 2.698, 8.068], [-9.12, 2.799, 8.237], [-6.024, 2.747, 7.822], [-4.687, 4.632, 8.924], [-7.752, 4.895, 8.931], [-1.557, 4.757, 8.837], [-10.797, 4.819, 9.014], [-10.719, 2.93, 9.238], [-1.585, 2.736, 9.267], [-7.723, 3.148, 9.801], [-5.333, 2.752, 9.581], [-8.137, 0.519, 11.065], [-4.959, 0.928, 10.0], [-5.074, 5.883, 10.212], [-8.033, 5.977, 10.477], [-10.398, 1.879, 10.664], [-11.344, 6.029, 10.567], [-1.413, 4.858, 10.753], [-2.079, 0.356, 11.121], [-8.542, 4.114, 11.296], [-5.426, 4.723, 11.66], [-1.758, 2.193, 12.038], [-3.714, 2.733, 12.175], [-9.85, 2.927, 12.578], [-12.013, 2.916, 12.84], [-5.917, 0.179, 12.41], [-3.533, 4.923, 12.738], [-7.797, 2.499, 13.1], [-6.907, 4.318, 13.004], [-0.347, 0.22, 13.066], [-12.384, 4.987, 13.557], [-4.796, 1.742, 13.61], [-9.918, 1.017, 13.652], [-7.838, 0.394, 13.264], [-1.998, 3.763, 13.799], [-12.52, 1.55, 14.613], [-3.115, 0.36, 14.557], [-9.823, 4.45, 14.62], [-6.477, 1.008, 14.778], [-5.073, 4.096, 15.14], [-7.016, 5.617, 15.957], [-9.783, 1.306, 15.846], [-2.458, 3.75, 15.811], [-4.218, 2.01, 16.4], [-8.816, 3.88, 16.612], [-13.321, 5.988, 16.467], [-6.785, 2.358, 16.343], [-11.441, 4.227, 16.656], [-2.344, 0.307, 16.886], [-4.879, 3.983, 18.156], [-9.338, 5.979, 18.252], [-12.368, 1.909, 18.206], [-2.785, 2.386, 18.53], [-7.365, 4.29, 18.6], [-10.326, 0.195, 18.519], [-4.928, 0.738, 18.764], [-9.366, 2.624, 18.779], [-1.812, 4.784, 18.849], [-2.312, 0.296, 20.295], [-6.842, 2.274, 20.434], [-11.353, 4.305, 20.371], [-1.303, 2.792, 20.681], [-5.936, 4.808, 20.632], [-8.874, 0.68, 20.758], [-3.87, 3.064, 20.976], [-8.402, 5.066, 21.166], [-11.377, 1.064, 21.074]]}, "structure_relaxed_in_r2scan": {"lattice_angstrom": [[-1.519, 6.128, 0.0], [-12.153, 0.0, 0.0], [5.561, 0.002, 38.644]], "species": ["Ni", "Ni", "Ni", "Zr", "Zr", "Zr", "Zr", "Zr", "Zr", "Ni", "Ni", "Ni", "O", "Zr", "O", "Zr", "Zr", "O", "Zr", "Zr", "Zr", "Zr", "O", "O", "O", "O", "O", "Ga", "Ga", "O", "Ga", "Ga", "O", "O", "O", "Ga", "Ga", "Ga", "Ga", "O", "O", "O", "O", "O", "O", "O", "O", "Ga", "Ga", "Ga", "Ga", "O", "O", "O", "O", "Ga", "Ga", "Ga", "Ga", "O", "O", "O", "O", "O", "O", "O", "O", "Ga", "Ga", "Ga", "Ga", "O", "O", "O", "O", "Ga", "Ga", "Ga", "Ga", "O", "O", "O", "O", "O", "O", "O", "O", "Ga", "Ga", "Ga", "Ga", "O", "O", "O", "O", "Ga", "Ga", "Ga", "Ga", "O", "O", "O", "O", "O", "O", "O", "O", "Ga", "Ga", "Ga", "Ga", "O", "O", "O", "O", "Ga", "Ga", "Ga", "Ga", "O", "O", "O", "O", "O", "O", "O", "O", "Ga", "Ga", "Ga", "Ga", "O", "O", "O", "O", "Ga", "Ga", "Ga", "Ga", "O", "O", "O", "O", "O", "O", "O", "O", "Ga", "Ga", "Ga", "Ga", "O", "O", "O", "O", "Ga", "Ga", "Ga", "Ga", "O", "O", "O", "O", "O", "O", "O", "O", "Ga", "Ga", "Ga", "Ga", "O", "O", "Ga", "Ga", "O", "Ga", "Ga", "O", "O", "O", "Zr", "O", "Zr", "O", "O", "Zr", "O", "Zr", "O", "Zr", "Zr", "O", "Zr", "O", "Zr", "Ni", "Ni", "O", "Ni", "Zr", "Zr", "Zr", "Ni", "Ni", "Ni", "Zr", "Zr", "Zr", "Zr", "Zr", "Zr", "Ni", "Ni", "Ni", "Zr", "Zr", "Zr", "Zr", "Zr", "Zr", "Ni", "Ni", "Ni", "Zr", "Zr", "Zr"], "cartesian_positions_angstrom": [[-9.908, 5.102, -16.117], [-0.76, 1.252, -15.894], [-5.292, 3.265, -15.975], [-7.366, 4.921, -15.965], [-10.256, 0.702, -15.916], [-7.37, 1.741, -15.618], [-11.874, 3.725, -15.442], [-2.799, 2.653, -15.435], [-4.216, 5.589, -15.408], [-4.895, 0.977, -14.903], [-1.493, 5.439, -14.634], [-9.941, 6.009, -13.974], [-11.308, 3.081, -13.458], [-9.194, 3.369, -13.532], [-2.458, 2.451, -13.252], [-0.531, 1.509, -13.198], [-6.009, 3.968, -13.255], [-5.266, 1.951, -13.072], [-2.824, 4.503, -12.693], [-11.697, 5.131, -12.494], [-3.526, 0.75, -12.518], [-6.797, 0.728, -12.389], [-7.641, 2.982, -12.103], [-6.667, 5.595, -12.018], [-1.509, 0.28, -11.781], [-10.583, 0.21, -10.802], [-7.547, 0.264, -10.566], [-1.353, 3.651, -10.498], [-4.352, 3.387, -10.507], [-3.606, 1.454, -10.509], [-10.628, 3.499, -10.388], [-7.589, 3.322, -10.213], [-12.216, 2.323, -9.967], [-5.991, 2.402, -9.918], [-9.147, 2.431, -9.771], [-9.129, 0.519, -9.543], [-11.979, 0.556, -9.496], [-6.173, 0.602, -9.286], [-3.039, 0.436, -9.178], [-7.502, 4.762, -8.957], [-1.488, 4.812, -8.876], [-4.534, 4.72, -8.84], [-10.617, 4.764, -8.787], [-1.493, 0.667, -8.145], [-10.604, 0.684, -8.098], [-4.601, 0.632, -8.052], [-7.591, 0.661, -8.0], [-12.13, 4.888, -7.463], [-2.999, 4.828, -7.479], [-9.169, 4.881, -7.416], [-6.085, 4.804, -7.447], [-3.028, 2.896, -7.284], [-6.085, 2.933, -7.114], [-12.142, 2.978, -7.126], [-9.11, 3.0, -7.05], [-10.624, 2.009, -6.798], [-1.488, 2.002, -6.808], [-4.555, 2.009, -6.772], [-7.619, 2.005, -6.738], [-1.527, 5.176, -6.28], [-10.656, 5.248, -6.234], [-7.594, 5.17, -6.285], [-4.537, 5.156, -6.285], [-10.638, 1.508, -5.032], [-7.59, 1.486, -5.0], [-4.549, 1.504, -5.029], [-1.526, 1.512, -5.047], [-1.519, 4.751, -4.484], [-10.634, 4.751, -4.484], [-7.596, 4.751, -4.484], [-4.557, 4.751, -4.484], [-12.153, 3.757, -4.196], [-9.115, 3.757, -4.196], [-6.076, 3.757, -4.196], [-3.038, 3.757, -4.196], [-12.153, 1.848, -3.866], [-9.115, 1.848, -3.866], [-6.076, 1.848, -3.866], [-3.038, 1.848, -3.866], [-1.519, 6.085, -3.178], [-10.634, 6.085, -3.178], [-7.596, 6.085, -3.178], [-4.557, 6.085, -3.178], [-10.634, 2.013, -2.462], [-7.596, 2.013, -2.462], [-4.557, 2.013, -2.462], [-1.519, 2.013, -2.462], [-10.634, 0.123, -1.775], [-7.596, 0.123, -1.775], [-4.557, 0.123, -1.775], [-1.519, 0.123, -1.775], [-12.153, 4.341, -1.445], [-9.115, 4.341, -1.445], [-6.076, 4.341, -1.445], [-3.038, 4.341, -1.445], [-10.634, 3.348, -1.156], [-7.596, 3.348, -1.156], [-4.557, 3.348, -1.156], [-1.519, 3.348, -1.156], [-12.153, 0.476, -0.616], [-9.115, 0.476, -0.616], [-6.076, 0.476, -0.616], [-3.038, 0.476, -0.616], [-10.634, 2.88, 0.616], [-7.596, 2.88, 0.616], [-4.557, 2.88, 0.616], [-1.519, 2.88, 0.616], [-12.153, 0.008, 1.156], [-9.115, 0.008, 1.156], [-6.076, 0.008, 1.156], [-3.038, 0.008, 1.156], [-12.153, 5.143, 1.445], [-9.115, 5.143, 1.445], [-6.076, 5.143, 1.445], [-3.038, 5.143, 1.445], [-12.153, 3.233, 1.775], [-9.115, 3.233, 1.775], [-6.076, 3.233, 1.775], [-3.038, 3.233, 1.775], [-12.153, 1.343, 2.462], [-9.115, 1.343, 2.462], [-6.076, 1.343, 2.462], [-3.038, 1.343, 2.462], [-10.634, 3.399, 3.178], [-7.596, 3.399, 3.178], [-4.557, 3.399, 3.178], [-1.519, 3.399, 3.178], [-10.634, 1.509, 3.866], [-7.596, 1.509, 3.866], [-4.557, 1.509, 3.866], [-1.519, 1.509, 3.866], [-12.153, 5.727, 4.196], [-9.115, 5.727, 4.196], [-6.076, 5.727, 4.196], [-3.038, 5.727, 4.196], [-10.634, 4.734, 4.484], [-7.596, 4.734, 4.484], [-4.557, 4.734, 4.484], [-1.519, 4.734, 4.484], [-12.16, 1.827, 5.044], [-9.12, 1.85, 5.054], [-6.084, 1.833, 4.996], [-3.036, 1.844, 5.032], [-10.652, 4.329, 6.296], [-7.661, 4.319, 6.265], [-4.53, 4.33, 6.253], [-1.521, 4.349, 6.274], [-12.193, 1.312, 6.794], [-9.104, 1.453, 6.846], [-3.075, 1.353, 6.795], [-6.078, 1.286, 6.735], [-4.562, 0.336, 7.098], [-7.63, 0.445, 7.226], [-1.562, 0.408, 7.272], [-10.627, 0.493, 7.272], [-9.129, 4.681, 7.49], [-12.191, 4.7, 7.458], [-3.081, 4.58, 7.486], [-6.1, 4.573, 7.378], [-3.089, 2.677, 8.081], [-12.178, 2.687, 8.08], [-9.104, 2.761, 8.202], [-6.027, 2.723, 7.815], [-4.67, 4.634, 8.898], [-7.679, 4.871, 8.876], [-1.589, 4.738, 8.802], [-10.757, 4.797, 8.9], [-10.687, 2.948, 9.224], [-1.633, 2.755, 9.316], [-7.614, 3.144, 9.894], [-5.221, 2.702, 9.522], [-8.077, 0.576, 10.93], [-4.85, 0.891, 9.949], [-4.932, 5.882, 10.25], [-7.948, 5.958, 10.486], [-10.354, 2.025, 10.712], [-11.339, 6.135, 10.563], [-1.494, 5.081, 10.748], [-1.807, 0.249, 11.035], [-8.468, 4.176, 11.245], [-5.349, 4.754, 11.665], [-1.719, 2.195, 12.07], [-3.663, 2.707, 12.1], [-9.807, 2.948, 12.647], [-11.989, 2.944, 12.812], [-5.859, 0.227, 12.373], [-3.49, 4.919, 12.842], [-7.708, 2.524, 12.994], [-6.829, 4.34, 13.061], [-0.223, 0.153, 13.06], [-12.348, 4.925, 13.64], [-4.777, 1.76, 13.594], [-9.832, 1.08, 13.67], [-7.801, 0.403, 13.215], [-1.974, 3.697, 13.811], [-12.578, 1.462, 14.643], [-3.049, 0.428, 14.501], [-9.793, 4.518, 14.584], [-6.531, 1.054, 14.77], [-5.083, 4.15, 15.123], [-7.064, 5.664, 15.954], [-9.793, 1.29, 15.863], [-2.447, 3.669, 15.852], [-4.24, 2.032, 16.46], [-8.809, 3.918, 16.581], [-13.284, 5.938, 16.397], [-6.77, 2.415, 16.346], [-11.411, 4.181, 16.636], [-2.387, 0.279, 16.873], [-4.861, 4.0, 18.166], [-9.3, 5.977, 18.245], [-12.315, 1.879, 18.16], [-2.745, 2.37, 18.537], [-7.353, 4.308, 18.578], [-10.291, 0.138, 18.513], [-4.875, 0.751, 18.814], [-9.325, 2.595, 18.742], [-1.842, 4.789, 18.841], [-2.273, 0.35, 20.323], [-6.838, 2.315, 20.42], [-11.34, 4.309, 20.324], [-1.289, 2.843, 20.635], [-5.917, 4.847, 20.633], [-8.854, 0.694, 20.696], [-3.891, 3.119, 20.987], [-8.388, 5.117, 21.175], [-11.354, 1.11, 21.042]]}}, {"contact_face": "(101)", "contact_strains_percent": [-1.9, -6.1], "area_angstrom2": 74.5, "formula": "Ga64Ni21O105Zr43", "electron_barrier_eV": -0.01, "hole_barrier_eV": 4.2, "interface_energy_J_per_m2": -3.18, "rough_electron_barriers_at_the_semiconductors_upper_and_lower_faces_from_the_field_in_its_middle_eV": [-0.47, 0.44], "k_mesh": [4, 2, 1], "largest_force_eV_per_angstrom": 0.1, "relaxation_settled": true, "thickest_mixed_layer_angstrom": 3.9, "contact_atoms": 64, "contact_atoms_over_3.6_angstrom_from_the_semiconductors": 29, "structure_from_the_learned_potential": {"lattice_angstrom": [[6.077, 0.0, 0.0], [3.038, 12.256, 0.0], [2.753, 3.921, 39.795]], "species": ["Ni", "Zr", "Ni", "Ni", "Zr", "Zr", "O", "Zr", "Zr", "Ni", "Zr", "Ni", "O", "Ni", "O", "O", "Zr", "Zr", "Zr", "O", "Zr", "Zr", "Zr", "O", "O", "Zr", "Ga", "O", "O", "O", "Ga", "O", "Ga", "Ga", "O", "O", "Ga", "Ga", "Ga", "Ga", "O", "O", "O", "O", "O", "O", "O", "O", "Ga", "Ga", "Ga", "Ga", "O", "O", "O", "O", "Ga", "Ga", "Ga", "Ga", "O", "O", "O", "O", "O", "O", "O", "O", "Ga", "Ga", "Ga", "Ga", "O", "O", "O", "O", "Ga", "Ga", "Ga", "Ga", "O", "O", "O", "O", "O", "O", "O", "O", "Ga", "Ga", "Ga", "Ga", "O", "O", "O", "O", "Ga", "Ga", "Ga", "Ga", "O", "O", "O", "O", "O", "O", "O", "O", "Ga", "Ga", "Ga", "Ga", "O", "O", "O", "O", "Ga", "Ga", "Ga", "Ga", "O", "O", "O", "O", "O", "O", "O", "O", "Ga", "Ga", "Ga", "Ga", "O", "O", "O", "O", "Ga", "Ga", "Ga", "Ga", "O", "O", "O", "O", "O", "O", "O", "O", "Ga", "Ga", "Ga", "Ga", "O", "O", "O", "O", "Ga", "Ga", "Ga", "Ga", "O", "O", "O", "O", "O", "O", "O", "O", "Ga", "Ga", "Ga", "Ga", "O", "Ga", "O", "O", "Ga", "O", "Ga", "Ga", "O", "O", "O", "Ni", "O", "O", "Zr", "Zr", "Zr", "Zr", "Ni", "Zr", "O", "Zr", "O", "O", "Ni", "Zr", "Ni", "Zr", "Zr", "Ni", "Zr", "Ni", "Zr", "Zr", "Zr", "Zr", "Zr", "Ni", "Ni", "Ni", "Zr", "Zr", "Zr", "Zr", "Zr", "Zr", "Ni", "Ni", "Ni", "Zr", "Zr", "Zr", "Zr", "Zr", "Zr", "Ni", "Ni", "Ni", "Zr", "Zr", "Zr"], "cartesian_positions_angstrom": [[3.987, 7.404, -16.149], [1.902, 0.726, -16.143], [6.851, 3.218, -16.137], [6.914, 11.343, -15.84], [4.855, 1.568, -15.694], [8.253, 9.053, -15.544], [3.092, 11.894, -15.597], [5.027, 4.826, -15.503], [2.051, 5.785, -15.245], [2.818, 3.131, -14.945], [5.288, 9.602, -14.768], [4.551, 6.856, -13.989], [3.304, 9.641, -13.925], [6.77, 7.789, -13.804], [5.211, 1.29, -13.667], [5.343, 4.145, -13.467], [3.328, 11.718, -13.429], [0.77, 2.673, -13.358], [3.23, 0.404, -13.194], [5.305, 10.732, -12.911], [3.409, 4.6, -12.669], [2.994, 7.822, -12.468], [6.289, 5.698, -12.387], [1.444, 0.964, -12.404], [1.519, 3.974, -11.807], [6.127, 9.226, -11.566], [7.763, 11.733, -11.27], [4.232, 8.882, -10.977], [3.031, 6.243, -10.936], [5.942, 6.68, -10.659], [4.573, 3.443, -10.404], [7.713, 8.417, -10.398], [2.803, 9.927, -10.296], [1.584, 3.274, -10.026], [3.094, 2.264, -9.986], [6.075, 2.39, -9.96], [4.464, 6.418, -9.523], [7.57, 6.699, -9.485], [3.172, 0.345, -9.442], [5.984, 0.527, -9.424], [1.53, 4.751, -8.901], [4.528, 4.648, -8.827], [6.06, 10.815, -8.753], [3.067, 10.703, -8.67], [1.497, 0.67, -8.296], [3.045, 6.829, -8.261], [6.066, 6.739, -8.152], [4.582, 0.644, -8.059], [4.598, 10.894, -7.452], [6.07, 4.846, -7.423], [7.574, 10.918, -7.397], [3.025, 4.809, -7.422], [7.586, 8.987, -7.198], [4.58, 8.983, -7.186], [3.004, 2.912, -7.178], [6.092, 2.941, -7.163], [1.504, 1.895, -6.823], [6.081, 8.036, -6.786], [3.047, 8.093, -6.799], [4.553, 1.999, -6.778], [6.07, 11.354, -6.25], [4.538, 5.205, -6.29], [3.059, 11.309, -6.27], [1.525, 5.226, -6.297], [3.038, 7.592, -5.053], [1.516, 1.482, -5.057], [6.078, 7.578, -5.032], [4.556, 1.51, -5.036], [6.076, 10.878, -4.484], [4.557, 4.751, -4.484], [3.038, 10.878, -4.484], [1.519, 4.751, -4.484], [3.038, 3.757, -4.196], [4.557, 9.885, -4.196], [6.076, 3.757, -4.196], [7.596, 9.885, -4.196], [3.038, 1.848, -3.866], [4.557, 7.976, -3.866], [6.076, 1.848, -3.866], [7.596, 7.976, -3.866], [6.076, 12.213, -3.178], [4.557, 6.085, -3.178], [3.038, 12.213, -3.178], [1.519, 6.085, -3.178], [3.038, 8.141, -2.462], [1.519, 2.013, -2.462], [6.076, 8.141, -2.462], [4.557, 2.013, -2.462], [3.038, 6.251, -1.775], [1.519, 0.123, -1.775], [6.076, 6.251, -1.775], [4.557, 0.123, -1.775], [3.038, 4.341, -1.445], [4.557, 10.469, -1.445], [6.076, 4.341, -1.445], [7.596, 10.469, -1.445], [3.038, 9.476, -1.156], [1.519, 3.348, -1.156], [6.076, 9.476, -1.156], [4.557, 3.348, -1.156], [3.038, 0.476, -0.616], [4.557, 6.604, -0.616], [6.076, 0.476, -0.616], [7.596, 6.604, -0.616], [3.038, 9.008, 0.616], [1.519, 2.88, 0.616], [6.076, 9.008, 0.616], [4.557, 2.88, 0.616], [3.038, 0.008, 1.156], [4.557, 6.136, 1.156], [6.076, 0.008, 1.156], [7.596, 6.136, 1.156], [3.038, 5.143, 1.445], [4.557, 11.271, 1.445], [6.076, 5.143, 1.445], [7.596, 11.271, 1.445], [3.038, 3.233, 1.775], [4.557, 9.361, 1.775], [6.076, 3.233, 1.775], [7.596, 9.361, 1.775], [3.038, 1.343, 2.462], [4.557, 7.471, 2.462], [6.076, 1.343, 2.462], [7.596, 7.471, 2.462], [3.038, 9.527, 3.178], [1.519, 3.399, 3.178], [6.076, 9.527, 3.178], [4.557, 3.399, 3.178], [3.038, 7.636, 3.866], [1.519, 1.509, 3.866], [6.076, 7.636, 3.866], [4.557, 1.509, 3.866], [3.038, 5.727, 4.196], [4.557, 11.855, 4.196], [6.076, 5.727, 4.196], [7.596, 11.855, 4.196], [3.038, 10.861, 4.484], [1.519, 4.734, 4.484], [6.076, 10.861, 4.484], [4.557, 4.734, 4.484], [3.033, 1.834, 5.087], [4.566, 8.054, 5.028], [6.073, 1.872, 5.039], [7.597, 8.02, 5.054], [3.002, 10.406, 6.296], [1.533, 4.247, 6.242], [6.076, 10.425, 6.32], [4.589, 4.315, 6.302], [6.059, 1.396, 6.768], [4.584, 7.532, 6.751], [7.635, 7.546, 6.805], [3.006, 1.379, 6.849], [3.078, 6.579, 7.104], [1.476, 0.398, 7.212], [4.55, 0.44, 7.236], [6.1, 6.618, 7.195], [4.53, 10.724, 7.395], [3.031, 4.687, 7.389], [6.141, 4.701, 7.409], [7.592, 10.78, 7.486], [6.133, 2.721, 8.125], [3.057, 2.78, 8.153], [4.549, 8.827, 8.146], [7.635, 8.836, 8.206], [1.566, 4.902, 8.69], [4.654, 4.824, 8.865], [3.118, 10.85, 8.89], [6.215, 10.851, 8.98], [4.607, 2.882, 9.266], [6.045, 8.964, 9.352], [1.546, 2.955, 9.593], [3.037, 8.901, 9.597], [2.016, 0.98, 9.832], [0.432, 0.114, 9.846], [4.881, 1.018, 9.939], [2.974, 7.033, 9.933], [4.558, 6.143, 10.171], [6.097, 7.216, 10.171], [7.546, 5.875, 10.359], [6.365, 12.006, 10.524], [4.564, 9.381, 10.829], [3.998, 3.149, 10.999], [7.821, 9.229, 11.064], [6.858, 3.873, 11.58], [3.432, 12.303, 11.783], [4.323, 5.743, 11.986], [4.971, 1.61, 12.096], [6.045, 9.015, 12.346], [2.976, 10.373, 12.421], [2.948, 4.208, 12.502], [6.555, 11.453, 12.897], [1.853, 0.939, 13.141], [3.424, 2.333, 13.305], [5.79, 5.495, 13.406], [4.249, 8.778, 13.558], [6.714, 7.346, 13.585], [6.515, 2.982, 13.692], [2.658, 7.552, 14.322], [7.427, 9.836, 14.581], [4.637, 10.721, 14.966], [4.441, 2.893, 15.085], [3.782, 5.407, 15.194], [7.73, 12.021, 15.421], [0.671, 1.245, 15.418], [5.622, 7.968, 15.516], [1.563, 3.938, 15.788], [2.593, 1.219, 17.163], [5.588, 5.412, 17.215], [2.637, 9.372, 17.031], [3.551, 11.855, 17.437], [3.59, 3.755, 17.516], [6.679, 7.815, 17.782], [5.645, 2.128, 17.86], [2.65, 6.328, 17.578], [5.748, 10.359, 17.745], [7.672, 11.934, 19.388], [1.573, 3.797, 19.223], [4.66, 7.88, 19.353], [3.707, 10.36, 19.619], [3.652, 2.167, 19.671], [6.703, 6.235, 19.683], [1.577, 0.585, 19.958], [4.622, 4.62, 20.021], [7.731, 8.81, 19.996], [5.689, 10.348, 21.497], [5.637, 2.097, 21.643], [2.655, 6.273, 21.308], [3.536, 8.841, 21.911], [3.518, 0.634, 21.851], [6.618, 4.677, 21.753], [8.852, 11.285, 22.317], [2.566, 3.037, 22.081], [5.746, 7.268, 22.152]]}, "structure_relaxed_in_r2scan": {"lattice_angstrom": [[6.077, 0.0, 0.0], [3.038, 12.256, 0.0], [2.756, 3.816, 39.779]], "species": ["Ni", "Zr", "Ni", "Ni", "Zr", "Zr", "O", "Zr", "Zr", "Ni", "Zr", "Ni", "O", "Ni", "O", "O", "Zr", "Zr", "Zr", "O", "Zr", "Zr", "Zr", "O", "O", "Zr", "Ga", "O", "O", "O", "Ga", "O", "Ga", "Ga", "O", "O", "Ga", "Ga", "Ga", "Ga", "O", "O", "O", "O", "O", "O", "O", "O", "Ga", "Ga", "Ga", "Ga", "O", "O", "O", "O", "Ga", "Ga", "Ga", "Ga", "O", "O", "O", "O", "O", "O", "O", "O", "Ga", "Ga", "Ga", "Ga", "O", "O", "O", "O", "Ga", "Ga", "Ga", "Ga", "O", "O", "O", "O", "O", "O", "O", "O", "Ga", "Ga", "Ga", "Ga", "O", "O", "O", "O", "Ga", "Ga", "Ga", "Ga", "O", "O", "O", "O", "O", "O", "O", "O", "Ga", "Ga", "Ga", "Ga", "O", "O", "O", "O", "Ga", "Ga", "Ga", "Ga", "O", "O", "O", "O", "O", "O", "O", "O", "Ga", "Ga", "Ga", "Ga", "O", "O", "O", "O", "Ga", "Ga", "Ga", "Ga", "O", "O", "O", "O", "O", "O", "O", "O", "Ga", "Ga", "Ga", "Ga", "O", "O", "O", "O", "Ga", "Ga", "Ga", "Ga", "O", "O", "O", "O", "O", "O", "O", "O", "Ga", "Ga", "Ga", "Ga", "O", "Ga", "O", "O", "Ga", "O", "Ga", "Ga", "O", "O", "O", "Ni", "O", "O", "Zr", "Zr", "Zr", "Zr", "Ni", "Zr", "O", "Zr", "O", "O", "Ni", "Zr", "Ni", "Zr", "Zr", "Ni", "Zr", "Ni", "Zr", "Zr", "Zr", "Zr", "Zr", "Ni", "Ni", "Ni", "Zr", "Zr", "Zr", "Zr", "Zr", "Zr", "Ni", "Ni", "Ni", "Zr", "Zr", "Zr", "Zr", "Zr", "Zr", "Ni", "Ni", "Ni", "Zr", "Zr", "Zr"], "cartesian_positions_angstrom": [[3.888, 7.591, -16.217], [1.866, 0.824, -16.12], [6.857, 3.293, -16.153], [6.83, 11.487, -15.9], [4.885, 1.638, -15.679], [8.22, 9.275, -15.474], [3.104, 11.809, -15.567], [5.073, 4.914, -15.559], [2.11, 5.881, -15.223], [2.831, 3.21, -14.903], [5.236, 9.67, -14.789], [4.592, 6.922, -14.085], [3.26, 9.724, -13.79], [6.738, 7.889, -13.907], [5.211, 1.339, -13.641], [5.397, 4.219, -13.448], [3.379, 11.798, -13.4], [0.796, 2.701, -13.359], [3.225, 0.513, -13.225], [5.328, 10.813, -12.903], [3.429, 4.621, -12.725], [3.048, 7.792, -12.547], [6.412, 5.765, -12.498], [1.469, 1.047, -12.322], [1.524, 4.006, -11.793], [6.124, 9.245, -11.636], [7.753, 11.732, -11.233], [4.248, 8.881, -10.988], [3.042, 6.273, -10.9], [5.973, 6.479, -10.661], [4.504, 3.373, -10.405], [7.627, 8.424, -10.352], [2.781, 9.865, -10.272], [1.56, 3.282, -10.051], [3.034, 2.22, -9.889], [6.054, 2.404, -9.907], [4.46, 6.37, -9.557], [7.581, 6.676, -9.521], [3.153, 0.314, -9.424], [6.017, 0.545, -9.437], [1.538, 4.728, -8.862], [4.524, 4.626, -8.795], [6.056, 10.79, -8.696], [3.052, 10.624, -8.622], [1.48, 0.628, -8.224], [3.047, 6.811, -8.24], [6.068, 6.735, -8.151], [4.596, 0.628, -8.059], [4.585, 10.89, -7.44], [6.069, 4.845, -7.444], [7.574, 10.906, -7.403], [3.029, 4.81, -7.434], [7.582, 8.985, -7.096], [4.58, 8.983, -7.091], [3.01, 2.914, -7.104], [6.091, 2.943, -7.101], [1.506, 1.893, -6.82], [6.078, 8.009, -6.789], [3.046, 8.065, -6.804], [4.556, 1.976, -6.786], [6.071, 11.371, -6.224], [4.542, 5.213, -6.269], [3.052, 11.332, -6.243], [1.525, 5.222, -6.279], [3.038, 7.597, -5.025], [1.516, 1.497, -5.029], [6.078, 7.582, -5.005], [4.558, 1.519, -5.015], [6.076, 10.878, -4.484], [4.557, 4.751, -4.484], [3.038, 10.878, -4.484], [1.519, 4.751, -4.484], [3.038, 3.757, -4.196], [4.557, 9.885, -4.196], [6.076, 3.757, -4.196], [7.596, 9.885, -4.196], [3.038, 1.848, -3.866], [4.557, 7.976, -3.866], [6.076, 1.848, -3.866], [7.596, 7.976, -3.866], [6.076, 12.213, -3.178], [4.557, 6.085, -3.178], [3.038, 12.213, -3.178], [1.519, 6.085, -3.178], [3.038, 8.141, -2.462], [1.519, 2.013, -2.462], [6.076, 8.141, -2.462], [4.557, 2.013, -2.462], [3.038, 6.251, -1.775], [1.519, 0.123, -1.775], [6.076, 6.251, -1.775], [4.557, 0.123, -1.775], [3.038, 4.341, -1.445], [4.557, 10.469, -1.445], [6.076, 4.341, -1.445], [7.596, 10.469, -1.445], [3.038, 9.476, -1.156], [1.519, 3.348, -1.156], [6.076, 9.476, -1.156], [4.557, 3.348, -1.156], [3.038, 0.476, -0.616], [4.557, 6.604, -0.616], [6.076, 0.476, -0.616], [7.596, 6.604, -0.616], [3.038, 9.008, 0.616], [1.519, 2.88, 0.616], [6.076, 9.008, 0.616], [4.557, 2.88, 0.616], [3.038, 0.008, 1.156], [4.557, 6.136, 1.156], [6.076, 0.008, 1.156], [7.596, 6.136, 1.156], [3.038, 5.143, 1.445], [4.557, 11.271, 1.445], [6.076, 5.143, 1.445], [7.596, 11.271, 1.445], [3.038, 3.233, 1.775], [4.557, 9.361, 1.775], [6.076, 3.233, 1.775], [7.596, 9.361, 1.775], [3.038, 1.343, 2.462], [4.557, 7.471, 2.462], [6.076, 1.343, 2.462], [7.596, 7.471, 2.462], [3.038, 9.527, 3.178], [1.519, 3.399, 3.178], [6.076, 9.527, 3.178], [4.557, 3.399, 3.178], [3.038, 7.636, 3.866], [1.519, 1.509, 3.866], [6.076, 7.636, 3.866], [4.557, 1.509, 3.866], [3.038, 5.727, 4.196], [4.557, 11.855, 4.196], [6.076, 5.727, 4.196], [7.596, 11.855, 4.196], [3.038, 10.861, 4.484], [1.519, 4.734, 4.484], [6.076, 10.861, 4.484], [4.557, 4.734, 4.484], [3.039, 1.835, 5.06], [4.566, 8.034, 5.006], [6.073, 1.863, 5.012], [7.599, 8.004, 5.028], [3.038, 10.399, 6.272], [1.544, 4.234, 6.224], [6.092, 10.405, 6.282], [4.586, 4.309, 6.281], [6.068, 1.4, 6.763], [4.59, 7.557, 6.762], [7.636, 7.535, 6.801], [3.019, 1.401, 6.854], [3.089, 6.579, 7.042], [1.497, 0.397, 7.117], [4.557, 0.424, 7.155], [6.098, 6.6, 7.11], [4.573, 10.728, 7.42], [3.04, 4.691, 7.409], [6.146, 4.686, 7.416], [7.613, 10.762, 7.46], [6.115, 2.728, 8.083], [3.071, 2.78, 8.155], [4.587, 8.832, 8.139], [7.649, 8.836, 8.157], [1.566, 4.955, 8.645], [4.648, 4.831, 8.846], [3.11, 10.866, 8.831], [6.18, 10.86, 8.893], [4.625, 2.887, 9.292], [6.108, 8.996, 9.411], [1.549, 2.898, 9.627], [3.051, 8.905, 9.573], [1.948, 0.934, 9.759], [0.354, 0.1, 9.859], [4.828, 1.009, 9.909], [3.002, 7.047, 9.918], [4.578, 6.142, 10.192], [6.094, 7.232, 10.16], [7.569, 5.914, 10.343], [6.288, 11.991, 10.511], [4.522, 9.4, 10.793], [4.002, 3.126, 11.013], [7.712, 9.286, 10.906], [6.88, 3.973, 11.544], [3.365, 12.264, 11.763], [4.366, 5.705, 11.976], [4.892, 1.552, 12.118], [5.914, 8.979, 12.38], [2.892, 10.332, 12.417], [2.958, 4.241, 12.534], [6.507, 11.405, 12.84], [1.801, 0.926, 13.168], [3.355, 2.347, 13.327], [5.809, 5.441, 13.511], [4.127, 8.746, 13.533], [6.577, 7.388, 13.627], [6.454, 2.902, 13.621], [2.54, 7.602, 14.444], [7.336, 9.847, 14.556], [4.567, 10.74, 14.974], [4.416, 2.871, 15.1], [3.667, 5.338, 15.186], [7.687, 11.989, 15.461], [0.636, 1.201, 15.425], [5.452, 7.994, 15.546], [1.491, 3.857, 15.808], [2.544, 1.223, 17.156], [5.546, 5.404, 17.182], [2.726, 9.348, 17.088], [3.472, 11.828, 17.482], [3.546, 3.745, 17.525], [6.667, 7.821, 17.701], [5.582, 2.069, 17.85], [2.625, 6.305, 17.603], [5.786, 10.41, 17.752], [7.72, 11.877, 19.461], [1.516, 3.787, 19.198], [4.706, 7.859, 19.344], [3.778, 10.345, 19.632], [3.639, 2.148, 19.635], [6.718, 6.242, 19.674], [1.597, 0.584, 19.967], [4.6, 4.611, 19.995], [7.8, 8.755, 20.008], [5.694, 10.336, 21.436], [5.612, 2.102, 21.55], [2.671, 6.238, 21.315], [3.541, 8.861, 21.918], [3.507, 0.662, 21.808], [6.557, 4.658, 21.733], [8.942, 11.352, 22.477], [2.539, 3.042, 22.072], [5.781, 7.267, 22.196]]}}, {"contact_face": "(101)", "contact_strains_percent": [-2.2, -5.8], "area_angstrom2": 74.5, "formula": "Ga64Ni18O106Zr39", "electron_barrier_eV": -0.17, "hole_barrier_eV": 4.35, "interface_energy_J_per_m2": -3.3, "rough_electron_barriers_at_the_semiconductors_upper_and_lower_faces_from_the_field_in_its_middle_eV": [-0.04, -0.29], "k_mesh": [4, 2, 1], "largest_force_eV_per_angstrom": 0.096, "relaxation_settled": true, "thickest_mixed_layer_angstrom": 3.1, "contact_atoms": 57, "contact_atoms_over_3.6_angstrom_from_the_semiconductors": 26, "structure_from_the_learned_potential": {"lattice_angstrom": [[-1.519, 6.128, 0.0], [-12.153, 0.0, 0.0], [3.47, 2.291, 38.273]], "species": ["Ni", "Zr", "Zr", "Ni", "Ni", "Zr", "Zr", "Zr", "Zr", "Ni", "Ni", "O", "Zr", "O", "Zr", "Ni", "Zr", "Zr", "Zr", "Zr", "O", "O", "O", "O", "O", "O", "O", "Ga", "Ga", "O", "O", "Ga", "Ga", "O", "O", "Ga", "Ga", "Ga", "Ga", "O", "O", "O", "O", "O", "O", "O", "O", "Ga", "Ga", "Ga", "Ga", "O", "O", "O", "O", "Ga", "Ga", "Ga", "Ga", "O", "O", "O", "O", "O", "O", "O", "O", "Ga", "Ga", "Ga", "Ga", "O", "O", "O", "O", "Ga", "Ga", "Ga", "Ga", "O", "O", "O", "O", "O", "O", "O", "O", "Ga", "Ga", "Ga", "Ga", "O", "O", "O", "O", "Ga", "Ga", "Ga", "Ga", "O", "O", "O", "O", "O", "O", "O", "O", "Ga", "Ga", "Ga", "Ga", "O", "O", "O", "O", "Ga", "Ga", "Ga", "Ga", "O", "O", "O", "O", "O", "O", "O", "O", "Ga", "Ga", "Ga", "Ga", "O", "O", "O", "O", "Ga", "Ga", "Ga", "Ga", "O", "O", "O", "O", "O", "O", "O", "O", "Ga", "Ga", "Ga", "Ga", "O", "O", "O", "O", "Ga", "Ga", "Ga", "Ga", "O", "O", "O", "O", "O", "O", "O", "O", "Ga", "Ga", "Ga", "Ga", "O", "Ga", "O", "O", "Ga", "Ga", "O", "O", "O", "O", "O", "Zr", "Zr", "Ga", "O", "Zr", "Zr", "O", "O", "Zr", "Zr", "O", "Zr", "Ni", "Ni", "Ni", "Zr", "Zr", "O", "Zr", "Zr", "Zr", "Ni", "Ni", "Ni", "Zr", "Zr", "Zr", "Zr", "Zr", "Zr", "Ni", "Ni", "Ni", "Zr", "Zr", "Zr", "Zr", "Zr", "Zr", "Ni", "Ni", "Ni", "Zr", "Zr", "Zr"], "cartesian_positions_angstrom": [[-11.583, 2.236, -15.729], [-6.435, 4.721, -15.667], [-9.576, 0.724, -15.51], [-3.897, 4.229, -15.414], [-7.046, 0.19, -15.425], [-1.92, 2.595, -15.286], [-9.519, 3.986, -15.233], [-5.031, 1.794, -15.097], [-1.877, 5.843, -15.089], [-11.948, 4.441, -14.584], [-3.107, 0.277, -14.396], [-9.55, 1.566, -13.415], [-7.561, 2.222, -13.222], [-5.526, 1.693, -12.999], [-11.599, 2.432, -13.052], [-1.586, 3.812, -12.957], [-7.353, 5.677, -12.713], [-3.502, 5.187, -12.53], [-11.055, 5.673, -12.466], [-3.553, 1.912, -12.282], [-7.6, 0.345, -11.931], [-7.528, 3.795, -11.835], [-10.554, 3.808, -11.765], [-4.578, 3.713, -11.708], [-4.595, 0.226, -10.862], [-1.647, 0.169, -10.819], [-10.526, 0.141, -10.761], [-1.459, 3.475, -10.607], [-7.6, 3.318, -10.078], [-3.044, 2.306, -10.058], [-12.181, 2.275, -10.051], [-10.639, 3.256, -10.02], [-4.592, 3.318, -9.917], [-9.082, 2.269, -9.91], [-6.114, 2.288, -9.84], [-12.208, 0.39, -9.657], [-3.02, 0.454, -9.49], [-5.932, 0.467, -9.43], [-9.241, 0.477, -9.34], [-1.522, 4.676, -9.007], [-7.622, 4.735, -8.906], [-10.591, 4.7, -8.867], [-4.613, 4.729, -8.796], [-7.589, 0.611, -8.237], [-1.517, 0.606, -8.175], [-4.523, 0.641, -8.112], [-10.686, 0.611, -8.107], [-3.012, 4.863, -7.445], [-12.189, 4.831, -7.44], [-9.126, 4.832, -7.413], [-6.057, 4.866, -7.341], [-3.043, 2.938, -7.26], [-12.145, 2.929, -7.239], [-9.114, 2.908, -7.211], [-6.082, 2.94, -7.179], [-1.519, 1.96, -6.85], [-7.593, 1.933, -6.816], [-10.65, 1.96, -6.777], [-4.544, 1.996, -6.768], [-1.523, 5.173, -6.302], [-10.643, 5.188, -6.302], [-7.609, 5.211, -6.296], [-4.53, 5.203, -6.272], [-10.634, 1.472, -5.049], [-7.595, 1.47, -5.071], [-4.559, 1.471, -5.053], [-1.521, 1.508, -5.09], [-1.519, 4.751, -4.484], [-10.634, 4.751, -4.484], [-7.596, 4.751, -4.484], [-4.557, 4.751, -4.484], [-12.153, 3.757, -4.196], [-9.115, 3.757, -4.196], [-6.076, 3.757, -4.196], [-3.038, 3.757, -4.196], [-12.153, 1.848, -3.866], [-9.115, 1.848, -3.866], [-6.076, 1.848, -3.866], [-3.038, 1.848, -3.866], [-1.519, 6.085, -3.178], [-10.634, 6.085, -3.178], [-7.596, 6.085, -3.178], [-4.557, 6.085, -3.178], [-10.634, 2.013, -2.462], [-7.596, 2.013, -2.462], [-4.557, 2.013, -2.462], [-1.519, 2.013, -2.462], [-10.634, 0.123, -1.775], [-7.596, 0.123, -1.775], [-4.557, 0.123, -1.775], [-1.519, 0.123, -1.775], [-12.153, 4.341, -1.445], [-9.115, 4.341, -1.445], [-6.076, 4.341, -1.445], [-3.038, 4.341, -1.445], [-10.634, 3.348, -1.156], [-7.596, 3.348, -1.156], [-4.557, 3.348, -1.156], [-1.519, 3.348, -1.156], [-12.153, 0.476, -0.616], [-9.115, 0.476, -0.616], [-6.076, 0.476, -0.616], [-3.038, 0.476, -0.616], [-10.634, 2.88, 0.616], [-7.596, 2.88, 0.616], [-4.557, 2.88, 0.616], [-1.519, 2.88, 0.616], [-12.153, 0.008, 1.156], [-9.115, 0.008, 1.156], [-6.076, 0.008, 1.156], [-3.038, 0.008, 1.156], [-12.153, 5.143, 1.445], [-9.115, 5.143, 1.445], [-6.076, 5.143, 1.445], [-3.038, 5.143, 1.445], [-12.153, 3.233, 1.775], [-9.115, 3.233, 1.775], [-6.076, 3.233, 1.775], [-3.038, 3.233, 1.775], [-12.153, 1.343, 2.462], [-9.115, 1.343, 2.462], [-6.076, 1.343, 2.462], [-3.038, 1.343, 2.462], [-10.634, 3.399, 3.178], [-7.596, 3.399, 3.178], [-4.557, 3.399, 3.178], [-1.519, 3.399, 3.178], [-10.634, 1.509, 3.866], [-7.596, 1.509, 3.866], [-4.557, 1.509, 3.866], [-1.519, 1.509, 3.866], [-12.153, 5.727, 4.196], [-9.115, 5.727, 4.196], [-6.076, 5.727, 4.196], [-3.038, 5.727, 4.196], [-10.634, 4.734, 4.484], [-7.596, 4.734, 4.484], [-4.557, 4.734, 4.484], [-1.519, 4.734, 4.484], [-12.155, 1.841, 5.063], [-9.114, 1.874, 5.045], [-6.08, 1.897, 5.026], [-3.034, 1.867, 5.084], [-10.631, 4.329, 6.29], [-7.585, 4.302, 6.283], [-4.531, 4.306, 6.294], [-1.556, 4.346, 6.306], [-9.116, 1.336, 6.765], [-12.156, 1.308, 6.794], [-6.077, 1.419, 6.758], [-3.046, 1.442, 6.852], [-7.579, 0.432, 7.173], [-4.572, 0.465, 7.186], [-10.615, 0.417, 7.251], [-1.552, 0.47, 7.327], [-9.119, 4.662, 7.397], [-6.06, 4.675, 7.395], [-12.164, 4.606, 7.427], [-3.04, 4.694, 7.494], [-12.156, 2.686, 8.043], [-9.126, 2.728, 8.056], [-3.064, 2.776, 8.254], [-6.087, 2.742, 8.084], [-1.381, 4.801, 8.919], [-7.685, 4.782, 8.844], [-4.643, 4.859, 8.831], [-10.812, 4.656, 8.964], [-10.599, 2.764, 9.291], [-4.618, 2.903, 9.475], [-7.648, 2.867, 9.376], [-1.426, 2.945, 9.489], [-7.735, 1.046, 9.898], [-6.181, 0.091, 10.009], [-4.556, 0.982, 10.02], [-11.161, 1.2, 10.172], [-4.69, 5.833, 10.464], [-12.171, 5.412, 10.291], [-9.161, 2.936, 10.756], [-3.872, 3.996, 11.06], [-6.227, 3.15, 10.598], [-2.068, 0.735, 11.531], [-8.297, 5.762, 11.759], [-12.346, 1.597, 11.873], [-8.514, 0.988, 11.87], [-2.228, 4.081, 12.073], [-5.747, 5.596, 12.391], [-5.62, 3.59, 12.424], [-9.24, 3.998, 12.496], [-10.428, 0.921, 12.712], [-11.178, 3.221, 12.863], [-12.174, 5.042, 13.32], [-2.881, 0.695, 13.521], [-9.884, 5.695, 13.652], [-7.532, 6.195, 13.806], [-0.627, 0.158, 14.4], [-7.575, 2.671, 13.987], [-5.026, 2.322, 14.378], [-10.694, 1.99, 14.57], [-2.802, 3.723, 14.77], [-5.747, 5.942, 14.916], [-5.684, 4.184, 15.97], [-1.033, 2.032, 16.254], [-8.554, -0.053, 15.749], [-6.592, 1.589, 16.23], [-3.451, 5.66, 16.524], [-11.143, 3.72, 16.471], [-4.022, 1.236, 16.571], [-13.031, 5.433, 16.634], [-8.548, 3.275, 16.426], [-7.63, 5.695, 18.119], [-3.011, 3.682, 18.219], [-10.586, 1.689, 18.213], [-8.082, 1.268, 18.335], [-5.064, 5.359, 18.486], [-12.628, 3.354, 18.636], [-6.038, 2.866, 18.759], [-1.442, 0.813, 18.96], [-10.567, 4.946, 18.787], [-8.571, 3.282, 20.27], [-4.052, 1.313, 20.29], [-13.101, 5.381, 20.421], [-9.535, 0.81, 20.732], [-6.519, 4.931, 20.589], [-1.962, 2.896, 20.745], [-7.044, 0.471, 20.936], [-4.017, 4.556, 21.059], [-11.538, 2.542, 21.051]]}, "structure_relaxed_in_r2scan": {"lattice_angstrom": [[-1.519, 6.128, 0.0], [-12.153, 0.0, 0.0], [3.411, 2.251, 38.252]], "species": ["Ni", "Zr", "Zr", "Ni", "Ni", "Zr", "Zr", "Zr", "Zr", "Ni", "Ni", "O", "Zr", "O", "Zr", "Ni", "Zr", "Zr", "Zr", "Zr", "O", "O", "O", "O", "O", "O", "O", "Ga", "Ga", "O", "O", "Ga", "Ga", "O", "O", "Ga", "Ga", "Ga", "Ga", "O", "O", "O", "O", "O", "O", "O", "O", "Ga", "Ga", "Ga", "Ga", "O", "O", "O", "O", "Ga", "Ga", "Ga", "Ga", "O", "O", "O", "O", "O", "O", "O", "O", "Ga", "Ga", "Ga", "Ga", "O", "O", "O", "O", "Ga", "Ga", "Ga", "Ga", "O", "O", "O", "O", "O", "O", "O", "O", "Ga", "Ga", "Ga", "Ga", "O", "O", "O", "O", "Ga", "Ga", "Ga", "Ga", "O", "O", "O", "O", "O", "O", "O", "O", "Ga", "Ga", "Ga", "Ga", "O", "O", "O", "O", "Ga", "Ga", "Ga", "Ga", "O", "O", "O", "O", "O", "O", "O", "O", "Ga", "Ga", "Ga", "Ga", "O", "O", "O", "O", "Ga", "Ga", "Ga", "Ga", "O", "O", "O", "O", "O", "O", "O", "O", "Ga", "Ga", "Ga", "Ga", "O", "O", "O", "O", "Ga", "Ga", "Ga", "Ga", "O", "O", "O", "O", "O", "O", "O", "O", "Ga", "Ga", "Ga", "Ga", "O", "Ga", "O", "O", "Ga", "Ga", "O", "O", "O", "O", "O", "Zr", "Zr", "Ga", "O", "Zr", "Zr", "O", "O", "Zr", "Zr", "O", "Zr", "Ni", "Ni", "Ni", "Zr", "Zr", "O", "Zr", "Zr", "Zr", "Ni", "Ni", "Ni", "Zr", "Zr", "Zr", "Zr", "Zr", "Zr", "Ni", "Ni", "Ni", "Zr", "Zr", "Zr", "Zr", "Zr", "Zr", "Ni", "Ni", "Ni", "Zr", "Zr", "Zr"], "cartesian_positions_angstrom": [[-11.564, 2.26, -15.702], [-6.408, 4.678, -15.683], [-9.528, 0.77, -15.595], [-3.876, 4.289, -15.397], [-6.978, 0.224, -15.528], [-1.956, 2.612, -15.316], [-9.519, 4.046, -15.263], [-5.029, 1.798, -15.114], [-1.814, 5.889, -15.171], [-11.942, 4.467, -14.565], [-3.064, 0.297, -14.405], [-9.575, 1.568, -13.359], [-7.58, 2.265, -13.345], [-5.557, 1.707, -13.034], [-11.528, 2.446, -13.072], [-1.567, 3.807, -12.956], [-7.365, 5.657, -12.773], [-3.482, 5.169, -12.585], [-11.07, 5.674, -12.48], [-3.57, 1.898, -12.346], [-7.602, 0.278, -12.03], [-7.549, 3.786, -11.878], [-10.552, 3.824, -11.732], [-4.582, 3.729, -11.725], [-4.591, 0.237, -10.84], [-1.645, 0.125, -10.816], [-10.533, 0.125, -10.726], [-1.46, 3.458, -10.611], [-7.602, 3.326, -10.119], [-3.037, 2.308, -10.056], [-12.184, 2.265, -10.018], [-10.644, 3.252, -10.008], [-4.588, 3.323, -9.95], [-9.081, 2.281, -9.86], [-6.116, 2.307, -9.805], [-12.215, 0.368, -9.704], [-3.032, 0.444, -9.524], [-5.939, 0.465, -9.449], [-9.246, 0.475, -9.334], [-1.525, 4.68, -8.939], [-7.616, 4.72, -8.885], [-10.609, 4.683, -8.824], [-4.603, 4.714, -8.786], [-7.597, 0.602, -8.194], [-1.54, 0.604, -8.168], [-4.534, 0.633, -8.1], [-10.666, 0.61, -8.07], [-3.008, 4.866, -7.461], [-12.199, 4.833, -7.441], [-9.127, 4.84, -7.414], [-6.058, 4.863, -7.36], [-3.045, 2.94, -7.193], [-12.154, 2.93, -7.165], [-9.114, 2.926, -7.132], [-6.084, 2.944, -7.111], [-1.525, 1.941, -6.857], [-7.596, 1.93, -6.813], [-10.647, 1.956, -6.775], [-4.551, 1.98, -6.775], [-1.529, 5.191, -6.275], [-10.647, 5.19, -6.275], [-7.604, 5.215, -6.275], [-4.533, 5.206, -6.258], [-10.637, 1.489, -5.018], [-7.595, 1.487, -5.036], [-4.556, 1.488, -5.025], [-1.521, 1.517, -5.059], [-1.519, 4.751, -4.484], [-10.634, 4.751, -4.484], [-7.596, 4.751, -4.484], [-4.557, 4.751, -4.484], [-12.153, 3.757, -4.196], [-9.115, 3.757, -4.196], [-6.076, 3.757, -4.196], [-3.038, 3.757, -4.196], [-12.153, 1.848, -3.866], [-9.115, 1.848, -3.866], [-6.076, 1.848, -3.866], [-3.038, 1.848, -3.866], [-1.519, 6.085, -3.178], [-10.634, 6.085, -3.178], [-7.596, 6.085, -3.178], [-4.557, 6.085, -3.178], [-10.634, 2.013, -2.462], [-7.596, 2.013, -2.462], [-4.557, 2.013, -2.462], [-1.519, 2.013, -2.462], [-10.634, 0.123, -1.775], [-7.596, 0.123, -1.775], [-4.557, 0.123, -1.775], [-1.519, 0.123, -1.775], [-12.153, 4.341, -1.445], [-9.115, 4.341, -1.445], [-6.076, 4.341, -1.445], [-3.038, 4.341, -1.445], [-10.634, 3.348, -1.156], [-7.596, 3.348, -1.156], [-4.557, 3.348, -1.156], [-1.519, 3.348, -1.156], [-12.153, 0.476, -0.616], [-9.115, 0.476, -0.616], [-6.076, 0.476, -0.616], [-3.038, 0.476, -0.616], [-10.634, 2.88, 0.616], [-7.596, 2.88, 0.616], [-4.557, 2.88, 0.616], [-1.519, 2.88, 0.616], [-12.153, 0.008, 1.156], [-9.115, 0.008, 1.156], [-6.076, 0.008, 1.156], [-3.038, 0.008, 1.156], [-12.153, 5.143, 1.445], [-9.115, 5.143, 1.445], [-6.076, 5.143, 1.445], [-3.038, 5.143, 1.445], [-12.153, 3.233, 1.775], [-9.115, 3.233, 1.775], [-6.076, 3.233, 1.775], [-3.038, 3.233, 1.775], [-12.153, 1.343, 2.462], [-9.115, 1.343, 2.462], [-6.076, 1.343, 2.462], [-3.038, 1.343, 2.462], [-10.634, 3.399, 3.178], [-7.596, 3.399, 3.178], [-4.557, 3.399, 3.178], [-1.519, 3.399, 3.178], [-10.634, 1.509, 3.866], [-7.596, 1.509, 3.866], [-4.557, 1.509, 3.866], [-1.519, 1.509, 3.866], [-12.153, 5.727, 4.196], [-9.115, 5.727, 4.196], [-6.076, 5.727, 4.196], [-3.038, 5.727, 4.196], [-10.634, 4.734, 4.484], [-7.596, 4.734, 4.484], [-4.557, 4.734, 4.484], [-1.519, 4.734, 4.484], [-12.154, 1.832, 5.029], [-9.113, 1.858, 5.02], [-6.08, 1.882, 5.006], [-3.035, 1.853, 5.056], [-10.622, 4.292, 6.25], [-7.595, 4.307, 6.271], [-4.528, 4.307, 6.279], [-1.557, 4.318, 6.274], [-9.107, 1.347, 6.769], [-12.147, 1.317, 6.786], [-6.079, 1.422, 6.765], [-3.052, 1.445, 6.854], [-7.578, 0.421, 7.117], [-4.572, 0.456, 7.124], [-10.61, 0.396, 7.152], [-1.547, 0.464, 7.242], [-9.145, 4.659, 7.436], [-6.059, 4.67, 7.412], [-12.152, 4.591, 7.416], [-3.03, 4.695, 7.521], [-12.132, 2.683, 8.013], [-9.096, 2.707, 8.047], [-3.07, 2.764, 8.235], [-6.078, 2.747, 8.062], [-1.396, 4.787, 8.842], [-7.662, 4.794, 8.822], [-4.629, 4.882, 8.824], [-10.735, 4.653, 8.859], [-10.561, 2.787, 9.296], [-4.598, 2.902, 9.504], [-7.622, 2.875, 9.402], [-1.414, 2.926, 9.469], [-7.703, 1.061, 9.907], [-6.171, 0.083, 10.026], [-4.547, 0.971, 10.011], [-11.128, 1.222, 10.144], [-4.702, 5.817, 10.524], [-12.212, 5.43, 10.353], [-9.14, 2.98, 10.726], [-3.841, 3.997, 11.042], [-6.183, 3.191, 10.568], [-2.059, 0.747, 11.538], [-8.278, 5.734, 11.747], [-12.344, 1.611, 11.841], [-8.476, 1.012, 11.911], [-2.277, 4.148, 12.127], [-5.709, 5.578, 12.354], [-5.626, 3.557, 12.464], [-9.252, 3.998, 12.507], [-10.418, 0.905, 12.658], [-11.2, 3.222, 12.812], [-12.171, 5.047, 13.251], [-2.816, 0.654, 13.556], [-9.846, 5.699, 13.649], [-7.504, 6.186, 13.778], [-0.59, 0.102, 14.405], [-7.573, 2.63, 13.928], [-5.02, 2.278, 14.377], [-10.734, 1.961, 14.54], [-2.838, 3.659, 14.827], [-5.736, 5.96, 14.927], [-5.715, 4.179, 15.95], [-1.054, 2.006, 16.22], [-8.559, -0.014, 15.723], [-6.599, 1.589, 16.217], [-3.474, 5.649, 16.516], [-11.185, 3.704, 16.401], [-3.993, 1.233, 16.629], [-13.025, 5.408, 16.635], [-8.575, 3.256, 16.396], [-7.688, 5.706, 18.059], [-3.022, 3.65, 18.195], [-10.665, 1.738, 18.16], [-8.125, 1.345, 18.341], [-5.098, 5.33, 18.47], [-12.636, 3.368, 18.627], [-6.02, 2.878, 18.772], [-1.441, 0.78, 18.936], [-10.591, 5.032, 18.756], [-8.603, 3.319, 20.234], [-4.072, 1.252, 20.218], [-13.129, 5.352, 20.409], [-9.56, 0.827, 20.649], [-6.557, 4.908, 20.56], [-1.96, 2.842, 20.677], [-7.078, 0.492, 20.952], [-4.02, 4.513, 21.034], [-11.557, 2.537, 21.062]]}}], "notes_on_the_results": {"notes": ["in cells 1, 2 and 3 one or more of the contact's atoms have at least four O neighbours, as in their oxide, which the mixed layer's thickness can miss; the barrier is that of this reacted interface", "in cells 1, 2 and 3 the two interfaces together hold much more O than the semiconductor's formula gives, as the search could add and remove atoms; a real contact with less O to draw on could have another barrier", "at electron barriers under 0.31 eV the Fermi level is inside r²SCAN's own conduction band, whose electrons may hold the barrier up", "in all of its cells the two crystals have mixed, so the interface isn't abrupt: the barrier there is that of the mixed layer found, and not of the contact's own crystal and face, and the interface energy includes the heat of that reaction, as far as this thin cell and short search let it go", "the search could add or remove atoms at the chemical potentials given, as if from a reservoir, and the interface energy includes what that gained; had the two crystals been their only source, with pure elements left over, the same cells would give −1.44 J/m², or less if those elements reacted in turn", "the valence edge is the highest level on the k-mesh, without spin–orbit coupling, so the gap and the hole barrier may be a little over this method's converged values"]}, "run_times": ["structure search with the learned potential PET-MAD, 4 runs (227 to 233 atoms): 676 to 1,646 s each on 16 vCPUs (AMD EPYC, Intel Xeon).", "r²SCAN relaxation, 3 runs (227 to 233 atoms): 465 to 739 s each on 16 vCPUs (AMD EPYC, Intel Xeon).", "r²SCAN single point (227 atoms): 1,708 s on 16 vCPUs (Intel Xeon).", "r²SCAN single point, 2 runs (227 to 233 atoms): 200 to 207 s each on 16 vCPUs (AMD EPYC)."]}